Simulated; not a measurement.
{"formula": "BaMo3O10", "space_group": "P2_1/c", "property": "band gap under pressure", "method": {"name": "r²SCAN, from cells of slightly less and more volume with the shape and atoms relaxed, at 0 K", "program": "dft", "known_error": "In our tests of r²SCAN on nine mostly stiff crystals without moments, the gap's dE/d ln V was on average 1.0 eV from the measured one and its dE/dP 7 meV per GPa, though a soft crystal's error per GPa can be many times that."}, "notes": ["The remaining notes are on the crystal's structure and ground state.", "The gap in r²SCAN is typically 20 to 30% too narrow, by our tests."], "caution": "Some of these results are doubtful; see the notes after them.", "structure": {"cell": {"a": 7.064, "b": 7.571, "c": 15.137, "beta": 106.35}, "sites": [["Ba", "4e", 0.1779, 0.1278, 0.3165], ["Mo", "4e", 0.2818, 0.137, 0.6002], ["Mo", "4e", 0.3296, 0.6473, 0.6348], ["Mo", "4e", 0.3479, 0.6276, 0.4148], ["O", "4e", 0.1069, 0.1468, 0.6607], ["O", "4e", 0.111, 0.6113, 0.6617], ["O", "4e", 0.1466, 0.1297, 0.4877], ["O", "4e", 0.189, 0.6152, 0.3066], ["O", "4e", 0.1961, 0.6359, 0.4909], ["O", "4e", 0.3439, 0.6128, 0.1195], ["O", "4e", 0.3663, 0.1205, 0.1149], ["O", "4e", 0.4332, 0.6394, 0.9157], ["O", "4e", 0.4318, 0.1128, 0.929], ["O", "4e", 0.4954, 0.135, 0.7577]], "relaxed_in": "r²SCAN", "starting_structure": "a calculated one from the Alexandria database"}, "values": {"gap_slope_with_pressure_meV_per_GPa": -5.9, "gap_slope_with_log_volume_eV": 0.25, "least_direct_gap_slope_with_log_volume_eV": -0.21, "hydrostatic_bulk_modulus_GPa": 42.7}, "ground_state": {"method": "r²SCAN", "program": "dft", "energy_above_hull_meV_per_atom": 6, "band_gap_eV": 2.75, "magnetic_order": "none"}, "notes_on_the_results": {"notes": ["With 2% less and more volume (steps of 0.02 in ln V), and the shape and atoms relaxed, the pressure changes by +0.91 and −0.79 GPa, which is a bulk modulus of 42.7 GPa. Each 1% of volume changes a by 0.60%, b by 0.05% and c by 0.30%, and the angles too.", "The r²SCAN gap changes by −8 meV when squeezed and by +2 meV when stretched, so dE/d ln V is 0.25 eV and dE/dP is −5.9 meV per GPa. The two sides differ, so that slope is rough.", "The least direct gap changes by +4 meV when squeezed and by −5 meV when stretched, so its dE/d ln V is −0.21 eV and its dE/dP is 4.9 meV per GPa.", "A slope of under 1 eV in the volume is within the method's error, so even its sign is unsure."]}, "run_times": {"this_property": ["r²SCAN relaxation in a fixed cell, 7 runs (56 atoms, 48 k-points): from 30 s (4 steps) to 2.5 min (9 steps) on 16 vCPUs, summing to 8.1 min.", "r²SCAN single point with band energies, 3 runs (56 atoms, 18 k-points): from 20 s (bands at 22 k-points) to 28 s (bands at 24 k-points) on 16 vCPUs (Intel Xeon), summing to 74 s.", "Together these used 2.5 vCPU-hours."]}}